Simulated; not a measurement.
{"formula": "YZn11Al", "space_group": "C2/m", "property": "electric field gradients and quadrupole couplings", "method": {"name": "r²SCAN", "program": "dft", "known_error": "In our tests on 74 crystals, 83 quadrupole couplings of various elements lay typically 10% from the measured ones, and within 25% four times in five, though small ones can be far off."}, "notes": ["The gradients are for atoms at rest. Vzz is the tensor's principal value of largest size. A coupling is the size of eQVzz/h, for the isotope's tabulated quadrupole moment Q (Stone, IAEA, INDC(NDS)-0833, 2021). A site's number counts its element's sites in the structure's order.", "At Y, Zn1, Zn2, Zn3 and Zn4, a coarser mesh of k-points may change the gradient by up to a quarter, or by 0.04 × 10²¹ V/m² where it is small."], "caution": "Some of these results are doubtful; see the notes after them.", "structure": {"cell": {"a": 5.217, "b": 12.337, "c": 6.69, "beta": 112.66}, "sites": [["Y", "2a", 0, 0, 0], ["Zn", "2d", 0, 0.5, 0.5], ["Zn", "4e", 0.25, 0.25, 0], ["Zn", "8j", 0.1058, 0.3899, 0.2169], ["Zn", "8j", 0.178, 0.178, 0.3537], ["Al", "2c", 0, 0, 0.5]], "relaxed_in": "r²SCAN", "starting_structure": "a calculated one from the Alexandria database"}, "values": {"sites": {"Y": {"Vzz_1e21_V_per_m2": 1.02, "asymmetry": 0.17}, "Zn1": {"Vzz_1e21_V_per_m2": -1.52, "asymmetry": 0.74, "isotope": "67Zn", "quadrupole_coupling_size_MHz": 4.48, "highest_NQR_line_MHz": 1.24}, "Zn2": {"Vzz_1e21_V_per_m2": -1.36, "asymmetry": 0.74, "isotope": "67Zn", "quadrupole_coupling_size_MHz": 4.01, "highest_NQR_line_MHz": 1.11}, "Zn3": {"Vzz_1e21_V_per_m2": 1.63, "asymmetry": 0.06, "isotope": "67Zn", "quadrupole_coupling_size_MHz": 4.81, "highest_NQR_line_MHz": 1.44}, "Zn4": {"Vzz_1e21_V_per_m2": 3.76, "asymmetry": 0.97, "isotope": "67Zn", "quadrupole_coupling_size_MHz": 11.1, "highest_NQR_line_MHz": 2.95}, "Al": {"Vzz_1e21_V_per_m2": -0.62, "asymmetry": 0.54, "Vzz_axis": "at 44° to its shortest bond (to Zn)", "isotope": "27Al", "quadrupole_coupling_size_MHz": 2.18, "highest_NQR_line_MHz": 0.624}}}, "ground_state": {"method": "r²SCAN", "program": "dft", "energy_above_hull_meV_per_atom": 9, "magnetic_order": "none"}, "notes_on_the_results": {"notes": ["By Löwdin's projections, Al's p orbital along the axis of Vzz holds 1.18 electrons, and the two across it 1.18 each on average. These counts move charge from anions to cations, so they compare only between sites with like neighbours, and to about 0.03 electron. In our tests an imbalance of under 0.2 electron followed the gradient poorly.", "Where the asymmetry is near 1, Vzz's sign and axis say little."]}, "run_times": {"this_property": ["r²SCAN single point with electric field gradients, 2 runs (13 atoms): 12 s (450 k-points) and 27 s (960 k-points) on 16 vCPUs (AMD EPYC).", "r²SCAN single point (13 atoms, 450 k-points): 21 s on 16 vCPUs (AMD EPYC).", "Together these used 16 vCPU-minutes."]}}